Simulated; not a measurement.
{"formula": "SmB3O6", "space_group": "C2/c", "property": "refractive index and optical absorption", "method": {"name": "r²SCAN by independent particles, moved to HSE06's gap, without excitons, local fields, phonons or spin–orbit coupling", "program": "our DFT code"}, "notes": ["The 4f electrons of Sm are held in the core, so every transition from or to them is missing, and the real crystal can absorb light below these onsets.", "The onsets share the error of HSE06's gap. In our tests on 19 crystals other than halides to which it gave over 6 eV, HSE06 missed the measured gap, mostly an edge of absorption, by 0.65 eV on average, and was usually too narrow.", "Coordinates of k are in the reciprocal axes of the conventional cell.", "The remaining notes are on the crystal's structure and ground state.", "A real form can lie above another if it is made at high pressure or temperature. DFT can also misrank two forms, as r²SCAN puts rutile above anatase, and hcp Co above bcc.", "Sm is calculated as trivalent, with its 4f electrons held in the core, so their moment and levels are left out. Its PAW file is pslibrary's, regenerated with an added f projector that was set by agreement with VASP.", "Sm's empty 4f level may really lie below the conduction band, and narrow the gap.", "The gap in r²SCAN is usually too narrow, unless a real 4f level lies inside it."], "caution": "The crystal's structure or ground state is in some doubt; see the notes after the results.", "values": {"refractive_index_at_long_wavelengths": 1.73, "electronic_permittivity": 3.01, "refractive_index_at_589_nm": 1.75, "refractive_index_at_589_nm_by_polarisation": {"at 14° from c": 1.7, "at 50° from a": 1.77, "along b": 1.78}, "birefringence_at_long_wavelengths": 0.072, "birefringence_at_589_nm": 0.075, "abbe_number": 71, "onset_of_direct_absorption_at_1_per_μm_eV": 7.68, "onset_above_band_gap_eV": 0.22, "onset_of_direct_absorption_at_10_per_μm_eV": 8.3, "direct_absorption_at_589_nm_per_μm": 0, "efficiency_of_an_ideal_solar_cell_0.5_μm_thick_by_direct_absorption_percent": 0.0}, "structure": {"cell": {"a": 9.711, "b": 8.047, "c": 6.284, "beta": 126.3}, "sites": [["Sm", "4e", 0, 0.1995, 0.25], ["B", "4e", 0, 0.7796, 0.25], ["B", "8f", 0.2251, 0.4347, 0.0864], ["O", "8f", 0.1051, 0.1104, 0.7092], ["O", "8f", 0.1018, 0.3127, 0.9945], ["O", "8f", 0.2003, 0.4092, 0.503]], "relaxed_in": "r²SCAN", "starting_structure": "a measured one from the Crystallography Open Database"}, "ground_state": {"method": "r²SCAN", "program": "our DFT code", "energy_above_hull_meV_per_atom": 17, "magnetic_order_without_4f_moments": "none"}, "notes_on_the_results": {"notes": ["Every transition is moved up by 1.17 eV, which makes the least direct gap 7.55 eV, as in HSE06. The band gap in HSE06 is 7.45 eV, and without phonons nothing is absorbed between the two.", "The transition across r²SCAN's least direct gap, at a point near k = (0, 0.48, 0), is weak: its Kane energy 2|p|²/m is 0.11 eV, as a mean over polarisations. The first transition at that point whose mean Kane energy is 1 eV or more lies 1.29 eV higher.", "Some polarisation reaches 1 per μm at 7.58 eV, and at 7.99 eV all of them do, a spread of 0.42 eV. The first polarisation lies nearly perpendicular to the ab plane and the last at 20° from a, 66° apart.", "Up to 15 eV, the mean ε₂, smoothed, has a peak of 4.5 at 10.2 eV.", "The remaining notes are on the crystal's structure and ground state.", "The crystal lies 17 meV per atom above another structure of this formula, one from the Materials Project in space group Pnma."], "on_the_method": {"known_error": "We have no test with 4f electrons held in the core, and in our tests on 54 other crystals with direct gaps over 1.2 eV, it missed the refractive index measured below the gap by 3% on average."}}, "run_times": {"this_property": ["Our DFT code, HSE06 single point with band energies (20 atoms, 3×3×3 k-mesh, bands at 7 k-points): 51 s on 16 vCPUs (AMD EPYC).", "Our DFT code, r²SCAN single point with independent-particle optics, 2 runs (20 atoms, 105 k-points): 18 s (1 k-point for the optics, 46 empty bands) and 6.6 min (62 empty bands) on 4 vCPUs (AMD EPYC).", "Together these used 41 vCPU-minutes."]}}